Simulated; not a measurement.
{"formula": "La2TeO6", "space_group": "P2_12_12_1", "property": "Seebeck coefficient against doping and temperature", "of": {"carriers": "electrons"}, "method": {"name": "Boltzmann equation at a constant relaxation time, on r²SCAN's bands with spin–orbit coupling", "program": "The DFT code and BoltzTraP2 26.3.1", "known_error": "In our only tests with gaps over 1 eV in r²SCAN, on three oxides and TiCoSb, whose gaps reach 2.2 eV, it fell short of all 14 measured coefficients, typically by a third. Our checks add no k-points between the lines that a note describes, so a value can occasionally be off by several times what they show, above all where many bands cross near an edge, as in a supercell."}, "notes": ["Each mass is that of one parabolic band with as many electrons and the same conductivity or Seebeck coefficient.", "The values without an axis are for grains of all orientations side by side.", "While one sign of carrier conducts, the coefficient depends on how the relaxation time changes with energy, and not on its length. The second set of values has scattering in proportion to the density of states, which in doped crystals missed measurements by more, nearly always falling short, and sometimes had the wrong sign.", "The highest power factor is sought among the dopings of 10¹⁷ to 10²¹ per cm³ that give the coefficient the carriers' own sign, and leave the Fermi level within 0.5 eV of the gap.", "Doping only moves the Fermi level in the static crystal's bands, which is crude at 10²¹ per cm³. Phonon drag and polarons are left out, and whether the crystal can be so doped or so heated isn't calculated.", "The remaining notes are on the crystal's structure and ground state.", "The gap in r²SCAN is typically 20 to 30% too narrow, by our tests."], "caution": "The crystal's structure or ground state is in some doubt; see the notes after the results.", "values": {"net_doping_per_cm3": [1e+18, 1e+19, 1e+20, 1e+21], "seebeck_coefficient_microvolt_per_K": {"300 K": [-448, -254, -94, -17], "600 K": [-542, -345, -163, -35], "900 K": [-598, -400, -210, -56]}, "seebeck_coefficient_with_scattering_by_density_of_states_microvolt_per_K": {"300 K": [-397, -205, -53, 35], "600 K": [-482, -286, -104, 32], "900 K": [-534, -336, -146, 16]}, "seebeck_coefficient_by_axis_microvolt_per_K": {"a": {"300 K": [-451, -257, -98, -31], "600 K": [-550, -353, -173, -55], "900 K": [-611, -414, -225, -75]}, "b": {"300 K": [-445, -252, -90, 4], "600 K": [-534, -337, -153, -14], "900 K": [-586, -388, -197, -39]}, "c": {"300 K": [-447, -254, -94, null], "600 K": [-539, -342, -159, null], "900 K": [-591, -393, -202, null]}}, "conductivity_over_relaxation_time_1e18_per_ohm_m_s": {"300 K": [0.037, 0.37, 3.3, 17], "600 K": [0.033, 0.32, 3.0, 15], "900 K": [0.026, 0.26, 2.4, 13]}, "conductivity_over_relaxation_time_by_axis_1e18_per_ohm_m_s": {"a": {"300 K": [0.042, 0.41, 3.8, 25], "600 K": [0.038, 0.37, 3.5, 23], "900 K": [0.032, 0.32, 3.0, 19]}, "b": {"300 K": [0.033, 0.33, 2.9, 11], "600 K": [0.028, 0.28, 2.5, 10], "900 K": [0.022, 0.21, 1.9, 8.7]}, "c": {"300 K": [0.037, 0.37, 3.3, null], "600 K": [0.032, 0.32, 2.9, null], "900 K": [0.026, 0.25, 2.3, null]}}, "fermi_level_above_the_conduction_band_bottom_eV": {"300 K": [-0.07, -0.01, 0.1, 0.35], "600 K": [-0.2, -0.08, 0.07, 0.33], "900 K": [-0.36, -0.18, 0.02, 0.3]}, "conductivity_mass_in_electron_masses": {"300 K": [0.75, 0.76, 0.84, 1.6], "600 K": [0.86, 0.87, 0.95, 1.8], "900 K": [1.1, 1.1, 1.2, 2.2]}, "seebeck_mass_in_electron_masses": {"300 K": [0.7, 0.7, 0.72, null], "600 K": [0.73, 0.73, 0.74, 0.59], "900 K": [0.75, 0.75, 0.75, 0.63]}, "highest_power_factor_over_relaxation_time_1e10_W_per_m_K2_s": {"300 K": 3.2, "600 K": 7.9, "900 K": 11}, "doping_at_that_power_factor_per_cm3": {"300 K": 5e+19, "600 K": 1e+20, "900 K": 2e+20}, "seebeck_coefficient_at_that_power_factor_microvolt_per_K": {"300 K": -140, "600 K": -152, "900 K": -170}, "gap_of_these_bands_eV": 3.87}, "structure": {"cell": {"a": 5.527, "b": 9.481, "c": 10.396}, "sites": [["La", "4a", 0.0266, 0.1049, 0.4555], ["La", "4a", 0.0283, 0.2179, 0.8588], ["Te", "4a", 0.0407, 0.496, 0.3603], ["O", "4a", 0.0671, 0.8535, 0.0202], ["O", "4a", 0.1678, 0.9462, 0.2788], ["O", "4a", 0.176, 0.6341, 0.2472], ["O", "4a", 0.2018, 0.6371, 0.8252], ["O", "4a", 0.2157, 0.1115, 0.064], ["O", "4a", 0.2469, 0.5843, 0.491]], "relaxed_in": "r²SCAN", "starting_structure": "a calculated one from the Materials Project"}, "ground_state": {"method": "r²SCAN", "program": "dft", "energy_above_hull_meV_per_atom": 0, "magnetic_order": "none"}, "notes_on_the_results": {"notes": ["The bands have a gap of 3.87 eV, against a gap of 3.88 eV without spin–orbit coupling. r²SCAN puts empty f bands too low and filled ones too high, so these results would be unreliable if the narrow f bands of La lay near a band edge, which this calculation doesn't tell.", "Within 0.3 eV of their bottom, the conduction bands have minima at Γ (one valley).", "The sums count the calculated bands' states within 1.2 eV of the band edges, with BoltzTraP2's limit on the Fermi function's argument (fd._FD_XMAX) set to 60. For the second set, our script finds the mean squared velocity at each energy in bins of 0.005 meV, on up to eight randomly shifted k-meshes.", "BoltzTraP2 interpolated the bands from 174 k-points that symmetry leaves distinct, and misses further points near the edges by about 1 meV. The crystal's lattice planes lie up to 10.4 Å apart, so each k-point near a band edge was put on a line of 12 across the zone, at right angles to those planes. As a check, the sums were repeated with lines of half as many, and with a Fourier series that is smoother from one line to the next, each time with other random shifts. That changes the given tables of Seebeck coefficients and conductivities by 4% or less, with a coefficient's size taken as at least 86 μV/K and at most 500. Any that it changes by over 5%, or doesn't give, is null, as is an axis's coefficient wherever its conductivity is. So is any mass or power factor that rests on one, or itself changes by over 10%, or whose best doping isn't settled.", "The remaining notes are on the crystal's structure and ground state.", "Learned potentials relaxed some other structures of this formula and put them higher, and DFT didn't calculate them, so one may still be lower."]}, "run_times": {"this_property": ["r²SCAN+SOC single point with band energies, 3 runs (36 atoms, 24 k-points): from 82 s (bands at 20 k-points) to 5.0 min (bands at 68 k-points) on 16 vCPUs, summing to 8.3 min.", "r²SCAN+SOC single point with band energies (36 atoms, 24 k-points, bands at 124 k-points): 6.7 min on 16 vCPUs (Intel Xeon).", "BoltzTraP2, band interpolation and Boltzmann transport, 3 runs (36 atoms, 64 bands): from 45 s (174 irreducible k-points) to 54 s (99 irreducible k-points) on 4 vCPUs (AMD EPYC), summing to 2.5 min.", "BoltzTraP2, band interpolation and search for valleys (36 atoms, 64 bands, 56 irreducible k-points): 2 s on 4 vCPUs (Intel Xeon).", "Together these used 4.2 vCPU-hours."]}}